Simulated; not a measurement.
{"formula": "CuPS", "space_group": "Pnma", "property": "optical response and colour of a metal", "method": {"name": "r²SCAN", "program": "dft", "known_error": "In our tests on 21 metals, its reflectance near 633 nm missed the measured one by 4 percentage points in the median, but by 19 to 28 in copper, TiN and AuAl₂, and in an earlier test by 38 in VN."}, "notes": ["The spectrum is that of independent particles, without local fields or spin–orbit coupling. The free electrons' damping isn't calculated, but taken as 0.1 eV. The transitions between bands are smeared by 0.1 eV, and their lifetimes, which would smooth peaks and dips, are left out.", "A reflectance is a flat surface's at normal incidence, and the colour is that of its mirror reflection in daylight. They and ε are means over polarisations. The film is free-standing and has that mean ε, and the sunlight is AM1.5G. The sphere is far smaller than the wavelength, and a value for a range is a mean over photon energy.", "r²SCAN puts the filled d bands of Cu too high, so any transitions from them begin too low, in a true metal by some tenths of an eV.", "The remaining notes are on the crystal's structure and ground state.", "r²SCAN puts Cu's and Ag's filled d levels too high, so such a compound's gap is typically 0.6 to 1.1 eV too narrow, and can close."], "caution": "Some of these results are doubtful; see the notes after them.", "values": {"unscreened_plasma_energy_of_free_electrons_eV": null, "polarisation_of_plasmon_and_onset": "none, as they are those of the mean ε", "lowest_plasmon_eV": null, "interband_onset_eV": null, "reflectance_percent": {"450 nm": 40, "550 nm": 34, "633 nm": 33, "650 nm": 33}, "permittivity_at_633_nm": {"ε1": 12, "ε2": 4.5}, "interband_ε2": {"0.5 eV": 1.5, "0.75 eV": 2.0, "1 eV": 2.1, "1.25 eV": 2.7, "1.5 eV": 3.0, "2 eV": 4.5, "3 eV": 12, "5 eV": 6.4}, "colour_CIELAB": {"L*": 65, "a*": 0, "b*": -6, "C*": 6}, "sunlight_absorbed_by_an_opaque_piece_percent": 66, "daylight_through_a_10_nm_film_percent": 48, "width_of_hyperbolic_range_eV": 0.0, "absorption_of_a_small_sphere_in_water_um2_per_um3": {"400 to 700 nm": 5.9, "700 to 1350 nm": 1.7}, "mean_interband_ε2_from_800_to_2500_nm": 2.2}, "structure": {"cell": {"a": 11.079, "b": 3.547, "c": 5.283}, "sites": [["Cu", "4c", 0.1598, 0.25, 0.0934], ["P", "4c", 0.0079, 0.25, 0.3611], ["S", "4c", 0.336, 0.25, 0.3136]], "relaxed_in": "r²SCAN", "starting_structure": "a calculated one from the Alexandria database"}, "ground_state": {"method": "r²SCAN", "program": "dft", "energy_above_hull_meV_per_atom": 3, "magnetic_order": "none"}, "notes_on_the_results": {"notes": ["In this method it is a semimetal, whose few free carriers depend on how the Fermi level is smeared. Their plasma energy comes out about 0.4 eV (0.3 along a, 0.7 along b and 0.3 along c), which is too rough to count as a value, and the plasmon gets none either.", "Up to 8 eV, the mean ε₂ of the transitions between bands has local peaks of 12 at 3.2 eV and 9.2 at 7.2 eV. It is already over 1 at 0.3 eV, the lowest energy that is looked at, so no onset is given.", "At 633 nm, depending on the polarisation, it reflects 38% along a, 28% along b and 34% along c, a contrast of 10 points.", "The absorption of a small sphere of it in water has no strong, clear peak between 0.5 and 5 eV, but rises to 41 μm² per μm³ by 5 eV. The sphere's plasmon needs ε₁ near −3.5 and a small ε₂.", "From 7.21 eV to 7.57 eV, ε₁ is negative for one polarisation and positive for another. But to count as hyperbolic it has to be larger in size than ε₂ in both, and no such range is 0.05 eV wide. Within that stretch it comes nearest at 7.40 eV, where ε is −0.48 + 11i along a, 1.2 + 7.7i along b and −0.88 + 7.3i along c."]}, "run_times": {"this_property": ["r²SCAN single point with independent-particle optics (12 atoms, 288 k-points, 62 empty bands): 25 min on 4 vCPUs (AMD EPYC)."]}}